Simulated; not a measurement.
{"reaction": "[B(vinyl)Cl2]2 → 2 B(vinyl)Cl2", "what": "Splitting the dimer of dichloro(vinyl)borane, in the gas", "ligands": {"vinyl": "vinyl"}, "about": "Each species is calculated as one uncharged molecule in vacuum, in its lowest form found, whatever its form in a real solid, liquid or vapour. Molecules are chosen to fill series, and some have never been made.", "series": ["Splitting the dimer of M(vinyl)Cl2, in the gas", "Splitting the dimer of BCl2Z, in the gas", "Splitting the dimer of B(vinyl)Z2, in the gas"], "method": {"program": "The DFT code, in Gaussian basis sets, with all electrons and scalar relativity (X2C).", "structures": "Shapes, conformers and spins were searched with the learned potential OrbMol-v2. The lowest few of each spin were then relaxed in PBE0-D3(BJ), which also gave the harmonic vibrations. That used x2c-TZVPPall on C and H, and the energies' basis on other atoms.", "energies": "Single points on those structures, each with a search for lower electronic states, in x2c-TZVPPall (quadruple zeta from K on) with added diffuse functions, and with no counterpoise correction. Open shells are unrestricted, and so is a singlet where that lowers it. Each species has the spin that is lowest in ωB97M-V, which is the main method. ωB97M(2) is a double hybrid.", "CCSD(T)": "On restricted Hartree–Fock orbitals, in x2c-TZVPPall, plus MP2's change on going to x2c-QZVPPall with added diffuse functions. Hf to Hg instead have cc-pwCVTZ-PP and cc-pwCVQZ-PP, with core potentials. The valence is correlated, with any shells just under it, and the rest is frozen. It isn't extrapolated to a complete basis.", "thermal_terms": "An ideal gas at 1 bar, of rigid rotors with PBE0-D3(BJ)'s unscaled harmonic vibrations. The entropy of modes under about 100 cm⁻¹ is damped by Grimme's formula. Only one conformer counts, so entropies and free energies of floppy molecules are rough. All the methods share these terms, and the spin–orbit shift.", "charges_and_bond_orders": "Intrinsic charges and spin populations come from the DFT code's own form of intrinsic atomic orbitals, and bond orders are Wiberg–Mayer indices in similar orbitals.", "spin_orbit_coupling": "Only degenerate radicals' first-order lowering is counted, from their PBE0 orbitals, or for a free atom from the DFT code's built-in PBE atom."}, "check_against_measurements": "This reaction counts as unchecked, as the check had too few cases like it. On 20 measured enthalpies of splitting dimers (halides of Li, Na, K, Al, Ga, In, Sn and Fe, and Al2Me6), ωB97M-V is off by a mean of 5 kJ/mol (3.1%), and passes the marks that were set beforehand.", "check_of_the_search": "Of 139 random reactions that were searched again, with 2.5 times the effort and other random starts, 0 of 263 species and 2 of 32 saddles came out over 4 kJ/mol lower. The largest fall in a barrier was 41 kJ/mol (13%). The reaction enthalpies moved by a mean of 0.1 kJ/mol (0.04%). That leaves out 1 whose repeat hadn't ended.", "products_less_reactants": {"enthalpy_at_298_K_kJ_per_mol": {"ωB97M-V": 16.5, "PBE0-D3(BJ)": 15.6, "r²SCAN-D4": 14.8, "ωB97M(2)": 14.3, "CCSD(T)": 14.6}, "agreement": "The 5 values agree on its sign. They span 2 kJ/mol, or 13% of ωB97M-V's.", "its_parts_kJ_per_mol": {"ωB97M-V electronic energy": 21.5, "spin–orbit shift": 0.0, "PBE0-D3(BJ) zero-point energy": -1.8, "heating to 298 K": -3.1}, "PBE0-D3(BJ)_entropy_at_298_K_J_per_mol_K": 161, "ωB97M-V_Gibbs_energy_at_1_bar_kJ_per_mol": {"298 K": -32, "500 K": -68, "700 K": -105}, "D3(BJ)_dispersion's_part_of_PBE0's_value_kJ_per_mol": 19.2}, "ceilings_on_the_rate": {"method": "A rough ceiling, as no path was searched: the equilibrium constant, times the rate at which the two products would rejoin if every collision of hard spheres 5 Å across did so, and at most kT/h. A barrier to rejoining, a change of spin or the need to line up makes the real rate lower, perhaps by powers of ten. It's the forward rate alone, in the high-pressure limit, so a small molecule at a reactor's pressure can be far slower, and a surface far faster. The rates aren't checked against measurements, and an error of 10 kJ/mol changes one 8-fold at 300 °C. The methods share their entropies, whose error can be tenfold too, and isn't in the spread.", "200 °C": "In every method it's at the cap that kT/h sets, 10^13.0 per s, so the energies don't limit it.", "300 °C": "In every method it's at the cap that kT/h sets, 10^13.1 per s, so the energies don't limit it.", "400 °C": "In every method it's at the cap that kT/h sets, 10^13.1 per s, so the energies don't limit it."}, "species": [{"species": "[B(vinyl)Cl2]2", "name": "dichloro(vinyl)borane dimer", "formula": "C4H6B2Cl4", "spin": "singlet", "starts_relaxed": {"by the learned potential": 64, "by DFT, until clearly higher": 4}, "in_PBE0-D3(BJ)": {"bonds_to_the_centre": [{"ligand": "vinyl", "count": 2, "distances_Å": {"B–C": 1.535}, "bond_order": 1.06, "relaxed_force_constant_N_per_m": 425, "ligand's_intrinsic_charge_e": -0.04}, {"ligand": "Cl", "count": 4, "distances_Å": {"B–Cl": 1.752}, "bond_order": 1.19, "relaxed_force_constant_N_per_m": 334, "ligand's_intrinsic_charge_e": -0.08}], "angles_degrees": {"C–B–Cl": [120, 122], "Cl–B–Cl": [118]}, "distance_between_the_centres_Å": 3.81, "bond_order_between_the_centres": 0.0, "centre's_charge_e": {"intrinsic": 0.2, "Bader": 2.05}, "dipole_moment_D": 0.18, "highest_filled_level_eV": -8.49, "orbital_gap_eV": 6.14, "zero_point_energy_kJ_per_mol": 261.6, "entropy_at_298_K_J_per_mol_K": 492, "strongest_harmonic_infrared_bands_[cm⁻¹,km/mol]": [[926, 377], [1028, 257], [1037, 104], [1145, 213], [1449, 141]], "atoms_Å": "B 0.000 0.000 0.000; C -1.406 -1.569 1.395; C -0.496 -1.386 0.436; H -1.847 -0.728 1.917; H -1.746 -2.558 1.684; H -0.084 -2.259 -0.064; Cl -0.638 1.475 0.699; Cl 1.262 0.140 -1.207; B -3.257 -1.302 -1.485; C -2.265 0.809 -2.455; C -2.300 -0.524 -2.399; H -2.923 1.414 -1.841; H -1.577 1.339 -3.104; H -1.619 -1.090 -3.029; Cl -4.358 -0.492 -0.387; Cl -3.295 -3.053 -1.543"}}, {"species": "B(vinyl)Cl2", "name": "dichloro(vinyl)borane", "formula": "C2H3BCl2", "spin": "singlet", "starts_relaxed": {"by the learned potential": 32, "by DFT, until clearly higher": 3}, "in_PBE0-D3(BJ)": {"bonds_to_the_centre": [{"ligand": "vinyl", "count": 1, "distances_Å": {"B–C": 1.536}, "bond_order": 1.06, "relaxed_force_constant_N_per_m": 424, "ligand's_intrinsic_charge_e": -0.05}, {"ligand": "Cl", "count": 2, "distances_Å": {"B–Cl": 1.75}, "bond_order": 1.21, "relaxed_force_constant_N_per_m": 344, "ligand's_intrinsic_charge_e": -0.07}], "angles_degrees": {"C–B–Cl": [120, 122], "Cl–B–Cl": [118]}, "centre's_charge_e": {"intrinsic": 0.2, "Bader": 2.04}, "dipole_moment_D": 1.95, "highest_filled_level_eV": -8.56, "orbital_gap_eV": 6.32, "zero_point_energy_kJ_per_mol": 129.9, "entropy_at_298_K_J_per_mol_K": 326, "strongest_harmonic_infrared_bands_[cm⁻¹,km/mol]": [[927, 222], [1030, 204], [1146, 132], [1448, 80], [1675, 60]], "atoms_Å": "B 0.000 0.000 0.000; C 1.399 -1.331 -1.632; C 0.640 -0.265 -1.371; H 1.602 -2.075 -0.869; H 1.840 -1.499 -2.608; H 0.462 0.455 -2.166; Cl -0.982 1.428 0.242; Cl 0.217 -1.089 1.355"}}], "notes_on_the_results": {"remarks": ["The lowest dimer found is a loose pair, with no bonded bridge."]}, "run_times": ["search over shapes, conformers and spins, with the learned potential OrbMol-v2, 2 runs (8 to 16 atoms): 42 to 290 s each on 4 vCPUs (AMD EPYC).", "PBE0-D3(BJ) relaxations and vibrations, in the DFT code (16 atoms): 398 s on 8 vCPUs (AMD EPYC).", "single points in four functionals, with PBE0's charges and bond orders, in the DFT code (16 atoms): 83 s on 8 vCPUs (AMD EPYC).", "PBE0-D3(BJ) relaxations and vibrations, in the DFT code (8 atoms): 103 s on 4 vCPUs (AMD EPYC).", "single points in four functionals, with PBE0's charges and bond orders, in the DFT code (8 atoms): 38 s on 4 vCPUs (AMD EPYC).", "CCSD(T) in a triple-zeta basis, and MP2 in a quadruple-zeta one, in the DFT code (16 atoms): 391 s on 16 vCPUs (AMD EPYC).", "CCSD(T) in a triple-zeta basis, and MP2 in a quadruple-zeta one, in the DFT code (8 atoms): 23 s on 8 vCPUs (AMD EPYC)."]}